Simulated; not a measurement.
{"formula": "CsSb(PO4)2", "space_group": "P-3", "property": "point defect", "of": {"defect": "Mo on Sb's site"}, "method": {"name": "r²SCAN supercell at one k-point, searched from several starting structures in PBEsol, corrected for its size, and set against HSE06's band edges", "program": "VASP 6.6.1, with our DFT code for the band edges and the permittivity, and pydefect 0.10.1 for the correction"}, "notes": ["Charges from +1 to −3 were calculated, in a supercell of 48 atoms whose images lie 9.7 Å apart. There, at one mean-value k-point, away from Γ, VASP relaxed 16 defect structures with PBEsol, and then, with r²SCAN, the best at each charge that the defect held. A relaxation stops, often at its first step in the second functional, once it is predicted to gain under 4 meV more in the first or 8 meV in the second, and that gain is counted. One that runs out of steps may have up to 50 meV left. The size correction (after Kumagai and Oba) uses a static permittivity of 6.0 to 6.7 by axis.", "Each charge's spin was chosen at a k-point that splits degenerate levels, and in PBEsol unless another came close there, so a higher one may be the true one. Only the nearest neighbours are listed, so longer bonds may be left out.", "The remaining notes are on the crystal's structure and ground state.", "The gap in r²SCAN is typically 20 to 30% too narrow, by our tests."], "caution": "Some of these results are doubtful; see the notes after them.", "values": {"stable_charges": null, "transition_levels": null, "formation_energy_with_fermi_level_at_valence_band_top_eV": null, "formation_energy_with_fermi_level_in_mid_gap_eV": null}, "structure": {"cell": {"a": 4.851, "c": 9.269}, "sites": [["Cs", "1a", 0, 0, 0], ["Sb", "1b", 0, 0, 0.5], ["P", "2d", "1/3", "2/3", 0.3123], ["O", "2d", "1/3", "2/3", 0.1528], ["O", "6g", 0.0551, 0.3498, 0.3745]], "relaxed_in": "r²SCAN", "starting_structure": "a measured one from the Crystallography Open Database"}, "ground_state": {"method": "r²SCAN", "program": "our DFT code", "energy_above_hull_meV_per_atom": 0, "magnetic_order": "none"}, "notes_on_the_results": {"notes": ["The band edges are HSE06's, by our DFT code, 5.2 eV apart. Aligned by the mean electrostatic potential, HSE06's valence-band top lies 0.84 eV below r²SCAN's, and its conduction-band bottom 0.40 eV above r²SCAN's, whose gap is 4.00 eV with the supercell's settings. These values leave out spin–orbit coupling, which hardly changes the ground state's gap. Unless it is said below, a deep level stays put while those edges move, so its depth changes by that edge's shift.", "The defect's levels aren't settled, since at a charge of −2 and −3 the whole cell rearranged. Started from the same rearrangement, the perfect supercell gains nothing that matters in PBEsol, so the rearrangement is the defect's own, and reaches too far for this cell.", "The study goes on without counting those runs of the defect, so none of the numbers below is settled. That leaves no calculated state at a charge of −2 and −3, though one there may be stable. It may lie far lower, so any formation energy below may be far too high, and any charge beyond those that were calculated is a guess. As the Fermi level rises through the gap, the defect's charge goes from +1 to 0, then −1. (+1/0) lies 2.41 eV above the valence-band top and 2.83 eV below the conduction-band bottom. (0/−1) lies 3.49 eV above the valence-band top and 1.74 eV below the conduction-band bottom. A missing state could only deepen the donor level.", "At a charge of +1, it has 6 O at 1.90 Å, where Sb had 6 O at 1.96 Å. At a charge of 0, with one unpaired electron and 90% of the atoms' spin on one Mo, it has 6 O at 1.96 Å, where Sb had 6 O at 1.96 Å. At a charge of −1, with two unpaired electrons and 92% of the atoms' spin on one Mo, it has 6 O at 2.02 Å, where Sb had 6 O at 1.96 Å.", "Formation energy, not settled: 0.57 eV with the Fermi level in mid-gap (−1.84 eV at the valence-band top and −1.18 eV at the conduction-band bottom), under the conditions of growth that favour the defect most, with chemical potentials, counted from the elements at 0 K, of −5.15 eV for Mo and −3.23 eV for Sb, in equilibrium with solid CsMoO(P₂O₇) from the Materials Project. Where the energy is below zero, the defect would form until it had moved the Fermi level.", "At a charge of +1 the defect can capture an electron from the conduction-band bottom, which frees 2.83 eV. Its luminescence isn't settled, since its levels aren't, so these numbers are only for information. The atoms then move, by 1.6 amu^½ Å in mass-weighted distance, and give 0.87 eV to phonons, so the emission peaks at 1.97 eV. Of that relaxation, 0.47 eV is the correction for the cell's size, mostly for the ions' polarisation beyond it. The motion and its forces are only those within the cell. By the forces that set off that motion, the phonons' mean energy is 110 meV, and so the Huang–Rhys factor is 7.9. That makes the band 0.73 eV wide at half its height in the cold, and 0.74 eV at 300 K. The two states' parabolas cross 1.1 eV up, which is the classical barrier to capture without light. Any error in HSE06's gap passes into these energies.", "At a charge of −2 and −3 at least one starting structure didn't settle, or rearranged the whole cell, and is left out. Where Mo has a partly filled d or f shell, its levels are less sure, since r²SCAN misplaces such a shell.", "These further numbers aren't settled. States at a charge of −2 and −3 aren't counted, since the whole cell rearranged. If they are counted, then by r²SCAN's own states, at +1, 0, −1, −2 and −3, (−1/−3) lies 0.48 eV below the conduction-band bottom, and the uncounted state at a charge of −2 misses being stable by 0.09 eV."], "on_the_method": {"known_error": "Twenty donors' levels were 0.15 eV from measured ones on average, but the seven deeper than 0.1 eV were 0.4 off and the worst 1.4; formation energies were 0.5 eV off for Schottky and Frenkel pairs, nearly all in halides, and a like calculation of neutral oxygen vacancies was 0.8 eV off."}}, "run_times": {"this_property": ["Our DFT code, r²SCAN single point (12 atoms, 75 k-points): 6 s on 4 vCPUs (AMD EPYC).", "Our DFT code, HSE06 single point with band energies (12 atoms, 32 k-points, bands at 1 k-point): 22 s on 16 vCPUs (AMD EPYC).", "Our DFT code, r²SCAN single point with band energies (12 atoms, 144 k-points, bands at 4 k-points): 9 s on 4 vCPUs (AMD EPYC).", "Our DFT code, r²SCAN DFPT Γ-point phonons, permittivity and Born charges with their ground state (12 atoms, 75 k-points, further k-points of its own for the field's response): 21 s on 16 vCPUs (AMD EPYC).", "pydefect, finite-size charge corrections, 19 runs: 2 to 3 s each on 4 vCPUs (AMD EPYC), summing to 49 s.", "Its runs, timed or not, include those on the perfect crystal, and any on an element, but not those behind its hull of competing phases."]}}